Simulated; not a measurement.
{"formula": "Ba2NiPdN", "space_group": "P4/mmm", "property": "optical response and colour of a metal", "method": {"name": "r²SCAN", "program": "dft", "known_error": "In our tests on 21 metals, its reflectance near 633 nm missed the measured one by 4 percentage points in the median, but by 19 to 28 in copper, TiN and AuAl₂, and in an earlier test by 38 in VN."}, "notes": ["The spectrum is that of independent particles, without local fields or spin–orbit coupling. The free electrons' damping isn't calculated, but taken as 0.1 eV. The transitions between bands are smeared by 0.1 eV, and their lifetimes, which would smooth peaks and dips, are left out.", "A reflectance is a flat surface's at normal incidence, and the colour is that of its mirror reflection in daylight. They and ε are means over polarisations. The film is free-standing and has that mean ε, and the sunlight is AM1.5G. The sphere is far smaller than the wavelength, and a value for a range is a mean over photon energy.", "The lowest plasmon is taken as the first energy at which ε₁ rises through zero with an ε₂ under 2, or under 5 if that zero is sharp. The strongest peak of energy loss can lie far higher."], "values": {"unscreened_plasma_energy_of_free_electrons_eV": 3.05, "least_unscreened_plasma_energy_over_polarisations_eV": 1.79, "polarisation_of_plasmon_and_onset": "along c", "lowest_plasmon_eV": 7.26, "interband_onset_eV": null, "reflectance_percent": {"450 nm": 47, "550 nm": 45, "633 nm": 46, "650 nm": 46}, "permittivity_at_633_nm": {"ε1": 5.3, "ε2": 13}, "interband_ε2": {"0.5 eV": 13, "0.75 eV": 10, "1 eV": 15, "1.25 eV": 13, "1.5 eV": 10, "2 eV": 13, "3 eV": 8.6, "5 eV": 3.9}, "colour_CIELAB": {"L*": 73, "a*": 1, "b*": -1, "C*": 1}, "sunlight_absorbed_by_an_opaque_piece_percent": 55, "daylight_through_a_10_nm_film_percent": 34, "width_of_hyperbolic_range_eV": 0.0, "absorption_of_a_small_sphere_in_water_um2_per_um3": {"400 to 700 nm": 21, "700 to 1350 nm": 5.2}, "mean_interband_ε2_from_800_to_2500_nm": 13}, "structure": {"cell": {"a": 5.707, "c": 3.529}, "sites": [["Ba", "2e", 0, 0.5, 0.5], ["Ni", "1a", 0, 0, 0], ["Pd", "1c", 0.5, 0.5, 0], ["N", "1b", 0, 0, 0.5]], "relaxed_in": "r²SCAN", "starting_structure": "a calculated one from the Alexandria database"}, "ground_state": {"method": "r²SCAN", "program": "dft", "energy_above_hull_meV_per_atom": 52, "magnetic_order": "none"}, "notes_on_the_results": {"notes": ["The free electrons' plasma energy is 3.05 eV (1.8 across c and 4.6 along c). The plasmon is given for light polarised along c, where the crystal conducts best. That polarisation's ε₁ first rises through zero at 4.23 eV, but with an ε₂ of 3.6 that is too damped to count as a plasmon. With such a loss a zero counts only if its width is under a fifth of its energy, and this one's width is 1.41 eV. The lowest zero that is sharp, or has little loss, is the plasmon at 7.26 eV. By axis, the lowest plasmons are: none under 8 eV (a zero at 0.43 eV is too damped) across c and 7.26 eV (a zero at 4.23 eV is too damped) along c.", "Up to 8 eV, the mean ε₂ of the transitions between bands has local peaks of 15 at 1.0 eV and 13 at 2.4 eV. For light polarised along c, the ε₂ of the transitions between bands is already over 1 at 0.3 eV, the lowest energy that is looked at, so no onset is given. A clear window, in which it stays under 1 just above the plasmon, is looked for only where the plasmon lies under 5 eV.", "At 633 nm, by axis, ε is 10 + 14i across c and −4.4 + 11i along c. Depending on the polarisation, it reflects 42% across c and 54% along c, a contrast of 12 points.", "The absorption of a small sphere of it in water has no strong, clear peak between 0.5 and 5 eV, but rises to 75 μm² per μm³ by 5 eV. The sphere's plasmon needs ε₁ near −3.5 and a small ε₂.", "From 0.43 eV to 2.87 eV, ε₁ is negative for one polarisation and positive for another, and that is the widest of several such stretches. But to count as hyperbolic it has to be larger in size than ε₂ in both, and no such range is 0.05 eV wide. Within that stretch it comes nearest at 0.69 eV, where ε is 6.5 + 7.0i across c and −23 + 26i along c."]}, "run_times": {"this_property": ["r²SCAN single point with independent-particle optics (5 atoms, 504 k-points, 252-point k-mesh for the optics, 84 bands, k·p interpolation between the k-points): 43 s on 4 vCPUs (AMD EPYC)."]}}